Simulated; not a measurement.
{"formula": "BiCd2O2(PO4)", "space_group": "Cmc2_1", "property": "spin–orbit splittings at the band edges", "method": {"name": "r²SCAN with spin–orbit coupling", "program": "dft", "known_error": "In our tests on 11 semiconductors with no atom heavier than tellurium, r²SCAN's split-off energies were typically 5% under the measured ones (in Carrier and Wei, arXiv:cond-mat/0403409), while its gaps are usually too narrow, and its spin splittings have had only one test against measurement (Sakano et al., arXiv:1205.3005)."}, "notes": ["The bands, and so the gap, were made self-consistent with spin–orbit coupling, with no atom moved.", "Coordinates of k are in the reciprocal axes of the conventional cell.", "The remaining notes are on the crystal's structure and ground state.", "With spin–orbit coupling a gap in r²SCAN is usually too narrow, so it needn't be nearer the real one than the gap without."], "caution": "Some of these results are doubtful; see the notes after them.", "values": {"r²SCAN_gap_without_the_coupling_eV": 3.32, "r²SCAN_gap_with_the_coupling_eV": 3.15, "valence_top_at": "near k = (0.5, 0.5, 0.02)", "conduction_bottom_at": "near k = (0.52, 0.02, 0)", "valence_spin_splitting_meV": 7, "valence_spin_splitting_coefficient_α_eV_Å": 0.14, "conduction_spin_splitting_meV": 69}, "structure": {"cell": {"a": 8.534, "b": 11.828, "c": 5.384}, "sites": [["Bi", "4a", 0, 0.0962, 0], ["Cd", "8b", 0.1942, 0.3939, 0.0035], ["P", "4a", 0, 0.3177, 0.5422], ["O", "4a", 0, 0.3261, 0.2536], ["O", "4a", 0, 0.4354, 0.6706], ["O", "8b", 0.1495, 0.2565, 0.6322], ["O", "8b", 0.1557, 0.0016, 0.2587]], "relaxed_in": "r²SCAN", "starting_structure": "a guess, made by putting other elements into another crystal's structure, and relaxing or resizing it with learned potentials"}, "ground_state": {"method": "r²SCAN", "program": "dft", "energy_above_hull_meV_per_atom": 0, "magnetic_order": "none"}, "notes_on_the_results": {"notes": ["Without the coupling, the valence edge at the zone-boundary point k = (0.5, 0.5, 0) has three levels within 258 meV. With it, the second pair of levels there lies 66 meV lower than the first, and the third 264 meV lower. The closest fit to one threefold level has a split-off energy of under 1 meV. That doesn't count as a value, since the fit misses one of the levels by 14 meV.", "Without the coupling, the conduction edge isn't a threefold level that lies clear of the other bands, so it gets no split-off energy.", "Spins at the valence edge: the band's two branches lie 7.0 meV apart. The edge lies 0.024 Å⁻¹ from the zone-boundary point k = (0.5, 0.5, 0), where time reversal makes them meet, and 1.1 meV higher than the band there. Near that point they part by 2αk, with a linear coefficient α of 0.14 eV Å along [0 0 1] and next to nothing across it. The spins keep mostly to one axis, along [0 0 1]. Their component along it makes up 99% of their squared length, with each direction of k weighted by its splitting squared. Rashba's pattern makes up 0% of the spins' squared length, with the same weights.", "Spins at the conduction edge: the band's two branches lie 69 meV apart, with their spins along [0 1 0]. The edge is a valley away from the k-points at which time reversal makes them meet, so it has no linear coefficient. Of such points the band comes nearest to the edge at the zone-boundary point k = (0.5, 0.5, 0), 61 meV higher, near which its branches part by 2αk, with α of 0.21 eV Å along [0 1 0] and next to nothing across it.", "The remaining notes are on the crystal's structure and ground state.", "Without spin–orbit coupling, a wide gap in r²SCAN of an oxide of Bi is typically within about 10% of the measured edge of absorption."]}, "run_times": {"this_property": ["r²SCAN+SOC single point with band energies (20 atoms, 48 k-points, with a search for the band edges over many further k-points): 2.5 min on 16 vCPUs (Intel Xeon)."]}}